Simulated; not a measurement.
{"material": "amorphous Si₆₆B₃₄ oxynitride with 60% N", "nominal_atomic_percent": {"B": 14.12, "N": 35.08, "O": 23.39, "Si": 27.41}, "how_its_cells_were_made": "The learned potential PET-MAD-S 1.6 cooled 6 melts of about 100 atoms (starting temperature 3800 to 4400 K) at 110 to 120 K/ps, with its pressure corrected to DFT's, to 45% of their starting temperature, and then to 300 K in a few ps. VASP, in r²SCAN+rVV10 without spin, then relaxed each glass's atoms and volume at 0 K. Springs kept the hot anions from pairing. So fast a quench leaves more disorder than a real glass has, and the composition may really crystallise or unmix.", "cell": "Number 6 of 6. One cell's values scatter about the glass's.", "atoms_in_the_cell": {"B": 14, "N": 36, "O": 23, "Si": 28}, "structure": {"method": "A learned potential's quench, last relaxed in r²SCAN+rVV10 by our DFT code.", "cubic_cell_side_angstrom": 10.565, "positions_angstrom": {"B": [[5.0, 5.44, 2.66], [1.24, 7.26, 4.36], [4.96, 8.95, 9.39], [0.37, 5.06, 4.99], [3.13, 8.88, 8.1], [5.31, 7.75, 7.48], [9.08, 5.63, 0.74], [7.32, 8.26, 8.99], [6.25, 8.11, 5.36], [2.61, 0.16, 6.66], [0.96, 0.29, 5.06], [0.69, 2.27, 1.17], [4.86, 1.22, 2.06], [9.02, 7.93, 0.0]], "N": [[5.03, 7.8, 6.05], [4.15, 3.62, 5.34], [1.7, 0.12, 3.84], [1.8, 8.58, 8.49], [6.09, 5.73, 1.91], [1.75, 6.94, 0.32], [7.86, 1.73, 4.46], [4.73, 2.95, 7.92], [6.32, 5.05, 6.61], [4.81, 6.03, 4.12], [0.22, 4.57, 6.27], [4.1, 1.59, 3.3], [4.32, 8.11, 8.45], [6.69, 7.49, 7.94], [0.16, 6.54, 5.0], [4.09, 4.25, 2.43], [6.39, 9.06, 9.72], [4.31, 9.81, 10.32], [2.58, 10.47, 1.59], [8.15, 7.88, 2.67], [9.27, 9.61, 3.97], [4.42, 1.83, 0.85], [8.58, 1.8, 10.09], [10.05, 2.63, 1.86], [1.29, 7.87, 3.0], [3.89, 8.73, 3.51], [7.5, 7.37, 5.45], [10.18, 5.69, 1.7], [8.21, 6.75, 0.35], [1.98, 2.58, 1.8], [10.06, 3.16, 8.63], [10.06, 8.45, 0.93], [1.35, 10.17, 6.28], [6.44, 9.14, 4.37], [0.81, 5.96, 8.25], [5.69, 0.07, 2.04]], "O": [[5.92, 8.33, 1.64], [8.62, 4.25, 3.42], [8.13, 0.13, 6.21], [5.48, 1.19, 5.91], [8.74, 0.12, 1.62], [2.09, 3.47, 8.02], [0.65, 4.34, 3.83], [3.47, 10.04, 7.44], [10.42, 0.14, 8.46], [0.63, 1.52, 0.01], [7.38, 2.44, 1.94], [8.67, 8.46, 9.36], [10.21, 8.17, 7.07], [7.16, 4.07, 9.01], [3.35, 3.93, 10.24], [8.83, 4.41, 0.23], [6.12, 3.66, 4.01], [2.42, 7.3, 5.13], [2.92, 1.4, 9.4], [8.9, 5.98, 7.3], [7.28, 2.55, 7.04], [2.93, 1.43, 6.26], [10.46, 1.16, 5.08]], "Si": [[4.4, 3.19, 3.71], [0.65, 4.2, 7.82], [2.34, 9.29, 2.89], [7.46, 6.41, 6.85], [3.3, 2.94, 8.93], [0.52, 9.42, 7.6], [5.43, 9.29, 3.07], [9.02, 0.51, 4.83], [0.6, 7.17, 1.51], [3.4, 0.56, 0.16], [4.31, 2.25, 6.37], [7.1, 6.98, 1.66], [10.14, 1.52, 9.31], [8.67, 1.71, 1.23], [8.04, 8.41, 4.24], [2.44, 1.2, 2.74], [7.09, 1.38, 5.96], [5.36, 4.87, 5.23], [1.48, 7.07, 9.31], [3.47, 3.28, 1.15], [10.43, 6.45, 6.77], [7.57, 3.04, 3.43], [8.59, 3.46, 9.53], [10.1, 4.23, 2.66], [3.97, 7.44, 4.71], [5.78, 9.67, 0.61], [9.2, 9.22, 2.23], [6.31, 3.67, 7.72]]}}, "density": {"method": "The volume that VASP's r²SCAN+rVV10 gave after the learned potential's quench.", "known_error": "It was 4% from the measured density (root mean square) in 45 oxide glasses and dense films.", "g_per_cm3": 2.55}, "thermal_conductivity": {"method": "Calculated by the harmonic theory of Allen and Feldman, in r²SCAN+rVV10 without spin, by our plane-wave PAW DFT code. That relaxed the cell's atoms again at its volume, to 0.003 eV/Å, and found its force constants by perturbation theory, at 500 eV and Γ. They were interpolated to 4×4×4 wavevectors, with the long-ranged forces of the Born charges. A mode's diffusivity sums its couplings to the others by the heat flux, and we gave that sum's delta function a Gaussian's standard deviation of 1.9 meV, which is four spacings of the lower half of the modes. The modes have Bose–Einstein statistics, and the structure is frozen at every temperature. Anharmonicity, the long free paths of sound waves, any electrons' heat and a film's interfaces are left out.", "known_error": "It usually reads low, and it failed its check on films. For about 55 bulk oxide glasses at room temperature, it gave a median 0.8 of the measured value, and 0.65 to 1.1 for eight in ten. About a quarter of those were measured as diffusivities, which we multiplied by our own heat capacities. For 19 oxide and nitride films the median was 0.8 too, but that range was 0.5 to 1.6, and it predicted the changes between one laboratory's films no better than assuming none. In–Zn and In–Ga–Zn oxides read 0.45 to 0.75, and no oxide of Hf or Zr could be checked. Other temperatures are nearly unchecked, and the cold values can be much lower still, as Si₃N₄'s was at 100 K.", "at_300_k_w_per_m_k": 1.0, "along_x_y_and_z_at_300_k_w_per_m_k": [0.946, 1.01, 1.05], "by_temperature_w_per_m_k": {"100 K": 0.396, "150 K": 0.612, "200 K": 0.778, "250 K": 0.904, "300 K": 1.0, "400 K": 1.14, "500 K": 1.22, "600 K": 1.28}}, "dielectric_response": {"method": "Perturbation theory in r²SCAN+rVV10 by our DFT code, on a shifted 2×2×2 mesh, with the ions' part from the harmonic modes at Γ. One soft mode can dominate that part in a cell.", "known_error": "These weren't themselves checked against measurements. In 356 oxide cells both constants were a median 2% above those of a method in VASP, whose static constant erred by about 25% against measured oxides. That one was 1.6 to 1.8 times too high for five of nine films with much La or Zr, and only 0.4 to 0.6 of the four highest measured constants, those of Nb₂O₅, SrTa₂O₆, LaLuO₃ and a bismuth borate.", "electronic_dielectric_constant": 3.18, "static_dielectric_constant": 5.71, "mean_born_charges_e": {"B": 2.07, "N": -2.12, "O": -1.83, "Si": 3.2}}, "run_times": ["r²SCAN+rVV10 relaxation, perturbation theory with a field and Allen–Feldman sums in our DFT code (101 atoms): 387 s on 16 vCPUs (AMD EPYC)."]}